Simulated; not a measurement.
{"formula": "Zr3Au2Al4", "space_group": "C2/m", "property": "relaxed structure and formation energy", "method": {"name": "r²SCAN", "program": "our DFT code", "known_error": "On alloys and other crystals with few anions or none in our tests, it missed measured formation enthalpies by 0.05 eV per atom and volumes by 1.5% on average. Its competing phases and elements may have used any of our builds. Put on one zero, their energies agreed within 0.13 meV per atom in nine of ten, but about one magnetic run in fifty ended in another state."}, "notes": ["A learned potential took the relaxation's first steps, and DFT finished it. No distortion of lower symmetry was looked for, except any that an order of spins or orbitals brings, so the crystal may be unstable against one.", "The values with spin–orbit coupling rest on a further run, with no atom moved. All the others leave it out. In our tests on six compounds, our DFT code and VASP differed by 0.01 eV per atom on average in the coupling's effect on the formation energy.", "The hull is built from a list of measured and predicted phases of these elements, in the same method. Most of those were relaxed by a learned potential and then loosely by DFT, which in a few left the potential's cell as it was.", "In our tests the cohesive energies of 22 transition metals missed by 0.4 eV per atom on average, and a compound carries its elements' errors in proportion.", "The states at the Fermi level are averaged over about 0.1 eV.", "A label such as Zr1 counts that element's sites, in the structure's order.", "The formation energy is relative to ω-Zr (lower in r²SCAN than its usual form), fcc Au and fcc Al.", "Our list of phases has no other structure of this formula, so none was compared."], "structure": {"cell": {"a": 10.016, "b": 4.429, "c": 8.336, "beta": 116.99}, "sites": [["Zr", "2a", 0, 0, 0], ["Zr", "4i", 0.3465, 0, 0.322], ["Au", "4i", 0.3691, 0, 0.7064], ["Al", "4i", 0.0736, 0, 0.4031], ["Al", "4i", 0.2745, 0, 0.9394]], "relaxed_in": "r²SCAN", "before_relaxation": {"source": "a calculated one from the Alexandria database", "space_group": "C2/m", "cell": {"a": 10.057, "b": 4.463, "c": 8.397, "beta": 117.61}, "sites": [["Zr", "2a", 0, 0, 0], ["Zr", "4i", 0.345, 0, 0.3223], ["Au", "4i", 0.372, 0, 0.7092], ["Al", "4i", 0.0719, 0, 0.4025], ["Al", "4i", 0.2751, 0, 0.9407]]}}, "values": {"formation_energy_eV_per_atom": -0.635, "energy_above_hull_meV_per_atom": 50, "cohesive_energy_eV_per_atom": 4.89, "band_gap_eV": 0.0, "states_at_fermi_level_per_eV_per_atom": 0.45, "unenhanced_sommerfeld_coefficient_mJ_per_K2_per_mol_of_atoms": 1.07, "density_g_per_cm3": 7.82, "volume_Å3_per_atom": 18.31, "magnetic_order": "none", "formation_energy_with_spin_orbit_eV_per_atom": -0.656, "band_gap_with_spin_orbit_eV": 0.0, "states_at_fermi_level_with_spin_orbit_per_eV_per_atom": 0.46, "dimensions_of_bonding": 3, "is_polar": false, "nearest_neighbours_Å": {"Au–Al": 2.52, "Zr–Al": 2.93}, "neighbours": {"Zr1": "8 Al (2 at 3.01, 4 at 3.04 and 2 at 3.10 Å), 4 Au at 3.11 Å and 2 Zr at 3.29 Å", "Zr2": "8 Al at 2.93 to 3.10 Å, 4 Au (1 at 2.96, 2 at 3.03 and 1 at 3.11 Å) and 2 Zr at 3.16 and 3.29 Å", "Au": "4 Al (1 at 2.52, 2 at 2.56 and 1 at 2.89 Å) and 6 Zr (1 at 2.96, 2 at 3.03 and 3 at 3.11 Å)", "Al1": "3 Au (2 at 2.56 and 1 at 2.89 Å), 1 Al at 2.64 Å and 6 Zr (4 at 3.02 and 2 at 3.10 Å)", "Al2": "1 Au at 2.52 Å, 2 Al at 2.57 Å and 6 Zr at 2.93 to 3.04 Å"}, "shortest_distances_of_other_pairs_Å": {"Au–Au": 3.87}, "lowest_mixture_of_other_formulas": [{"formula": "Zr2AuAl3", "space_group": "R-3m", "share_of_atoms": 0.667, "formation_energy_eV_per_atom": -0.683, "structure_is_by_analogy": true}, {"formula": "ZrAuAl", "space_group": "Pnma", "share_of_atoms": 0.333, "formation_energy_eV_per_atom": -0.689, "structure_is_from": "Alexandria"}], "energy_above_that_mixture_meV_per_atom": 50}, "notes_on_the_results": {"notes": ["No lower state came from starting with parallel or opposed spins."]}, "run_times": {"relaxation_and_ground_state": ["The learned potential PET-MAD, first guess at the structure, which DFT may not use (9 atoms): 13 s on 4 vCPUs (Intel Xeon).", "Our DFT code, r²SCAN single point, 9 runs (9 atoms): from 10 s (192 k-points, light settings) to 28 s (192 k-points, spin-polarised, light settings) on 4 vCPUs (AMD EPYC), summing to 2.3 min.", "Our DFT code, r²SCAN single point, 4 runs: from 10 s (9 atoms, 576 k-points) to 17 s (18 atoms, 120 k-points, spin-polarised, light settings) on 16 vCPUs (AMD EPYC), summing to 57 s.", "Our DFT code, r²SCAN relaxation (9 atoms, 240 k-points, 5 steps): 10 s on 16 vCPUs (AMD EPYC).", "Our DFT code, r²SCAN single point with band energies (9 atoms, 288 k-points, bands at 414 k-points): 12 s on 16 vCPUs (AMD EPYC).", "Our DFT code, r²SCAN single point with density of states (9 atoms, 120 k-points, 960-point k-mesh for the density of states): 12 s on 16 vCPUs (AMD EPYC).", "Our DFT code, r²SCAN+SOC single point with density of states (9 atoms, 120 k-points, 960-point k-mesh for the density of states): 30 s on 16 vCPUs (AMD EPYC).", "Together these used 42 vCPU-minutes."]}}